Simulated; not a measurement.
{"formula": "CdBeS2", "space_group": "I-42d", "property": "point defect", "of": {"defect": "interstitial H"}, "method": {"name": "r²SCAN supercell at one k-point, searched from several starting structures in PBEsol, corrected for its size, and set against HSE06's band edges", "program": "VASP 6.6.1, with our DFT code for the band edges and the permittivity, and pydefect 0.10.1 for the correction", "known_error": "Hydrogen's levels were 0.07 eV from measured ones on average in eight semiconductors, though in wide gaps it came out deep where a shallow state is also seen; formation energies were 0.5 eV off for Schottky and Frenkel pairs, nearly all in halides, and a like calculation of neutral oxygen vacancies was 0.8 eV off."}, "notes": ["Charges from +1 to −1 were calculated, in a supercell of 48 atoms whose images lie 10.0 Å apart. There, at one mean-value k-point, away from Γ, VASP relaxed ten defect structures with PBEsol, and then, with r²SCAN, the best at each charge that the defect held. A relaxation stops, often at its first step in the second functional, once it is predicted to gain under 4 meV more in the first or 8 meV in the second, and that gain is counted. One that runs out of steps may have up to 50 meV left. The size correction (after Kumagai and Oba) uses a static permittivity of 8.9 to 9.0 by axis.", "H₂ is taken as no richer than at 1000 K and 1 bar, and all else is at 0 K. Steam and hydrogen's other gaseous compounds are counted only as solids at 0 K, so in a crystal that hydrogen reduces easily the true formation energy is higher.", "Only its likeliest places were calculated, so a lower one may have been missed. Only the nearest neighbours are listed, so longer bonds may be left out. HSE06 often makes so wide a gap too narrow, by a few tenths of an eV or, in the widest, by over 2 eV, so levels may lie further from one edge or both than is given, and one just inside the true gap may be missed. The edges' error also passes into the formation energies of charged states, and of those with a shallow or localised carrier.", "The remaining notes are on the crystal's structure and ground state.", "The gap in r²SCAN is typically 20 to 30% too narrow, by our tests."], "structure": {"cell": {"a": 5.47, "c": 10.183}, "sites": [["Cd", "4a", 0, 0, 0], ["Be", "4b", 0, 0, 0.5], ["S", "8d", 0.3137, 0.25, 0.125]], "relaxed_in": "r²SCAN", "starting_structure": "a calculated one from the Alexandria database"}, "values": {"host_band_gap_eV": 3.52, "stable_charges": [1, -1], "transition_levels": [{"charges": "+1/-1", "above_valence_band_eV": 2.23, "below_conduction_band_eV": 1.29}], "formation_energy_with_fermi_level_at_valence_band_top_eV": {"+1": 0.18, "-1": 4.65}, "formation_energy_with_fermi_level_in_mid_gap_eV": 1.95, "growth_for_these_energies": {"favours_the_defect": "most", "chemical_potentials_from_elements_at_0_K_eV": {"H": -0.71}, "in_equilibrium_with": ["H₂ gas at 1000 K and 1 bar"]}}, "ground_state": {"method": "r²SCAN", "program": "our DFT code", "energy_above_hull_meV_per_atom": 36, "magnetic_order": "none"}, "notes_on_the_results": {"notes": ["Aligned by the mean electrostatic potential, HSE06's valence-band top lies 0.42 eV below r²SCAN's, and its conduction-band bottom 0.13 eV above r²SCAN's, whose gap is 2.98 eV with the supercell's settings. Unless it is said below, a deep level stays put while those edges move, so its depth changes by that edge's shift.", "The level (+1/−1) takes more than one electron at once (negative U), and there the charge 0 lies 0.43 eV higher with its electron self-trapped (and its self-interaction taken out).", "At a charge of +1, it has 1 S at 1.33 Å. At a charge of −1, it has 1 Be at 1.45 Å and 2 Cd at 2.08 to 2.16 Å, and one Be atom has moved 0.9 Å towards it.", "The following capture's numbers are only for information, and aren't settled, since one of its two states is never stable. At a charge of 0 the defect can capture a hole from the valence-band top, which frees 2.66 eV. The atoms then move, by 2.9 amu^½ Å in mass-weighted distance, and give 1.37 eV to phonons, so the emission peaks at 1.29 eV. Of that relaxation, 0.13 eV is the correction for the cell's size, mostly for the ions' polarisation beyond it. The motion and its forces are only those within the cell. By the forces that set off that motion, the phonons' mean energy is 159 meV, and so the Huang–Rhys factor is 8.6. That makes the band 1.10 eV wide at half its height in the cold, and 1.10 eV at 300 K. The two states' parabolas cross 0.30 eV up, which is the classical barrier to capture without light. Any error in HSE06's gap passes into these energies. This capture is at the level (+1/0), 2.66 eV above the valence-band top and 0.86 eV below the conduction-band bottom. That isn't among the levels above, since the state at a charge of 0 misses being stable by 0.43 eV where it comes nearest. In that state the electron traps itself. 38% of its orbital is on one S, with 19% on one Be and 17% on one H nearby. The S's bond to H, of 1.33 Å, lengthens by 0.35 Å, its bond to Be, of 2.13 Å, shortens by 0.06 Å, and its 2 bonds to Cd, of 2.59 to 2.64 Å, shorten by between 0.08 and 0.12 Å. The S moves 0.22 Å relative to those neighbours. Of the atoms that hold it, one Be and one H close from 2.06 to 1.47 Å.", "With the Fermi level at the valence-band top, the formation energy is 2.84 eV at a charge of 0. By these runs that charge is never stable."]}, "run_times": {"this_property": ["Our DFT code, r²SCAN single point (8 atoms, 75 k-points): 7 s on 4 vCPUs (Intel Xeon).", "Our DFT code, HSE06 single point (8 atoms, 75 k-points): 28 s on 16 vCPUs (Intel Xeon).", "Our DFT code, r²SCAN single point with band energies (8 atoms, 147 k-points, bands at 4 k-points): 8 s on 4 vCPUs (Intel Xeon).", "Our DFT code, r²SCAN DFPT Γ-point phonons, permittivity and Born charges with their ground state (8 atoms, 5×5×5 k-mesh, further k-points of its own for the field's response): 19 s on 16 vCPUs (AMD EPYC).", "pydefect, finite-size charge corrections, 18 runs: 2 to 4 s each on 4 vCPUs (Intel Xeon), summing to 45 s.", "Its runs, timed or not, include those on the perfect crystal, and any on an element, but not those behind its hull of competing phases."]}}